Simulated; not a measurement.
{"formula": "Sn2OClF", "space_group": "Cmme", "property": "orbital make-up of the electronic states", "method": {"name": "r²SCAN, with Löwdin's projections of the states", "program": "our DFT code", "known_error": "In our tests on 61 crystals, our DFT code and VASP agreed within 0.05 eV on a centre and 1 point on a share nine times in ten, but another choice of orbitals often changes a share by 10 to 60% of itself, and typically moves a centre by 0.1 eV, or by 0.3 for an early metal's d and 0.7 for a metal's p."}, "notes": ["Our DFT code projects the states on free atoms' orbitals, made orthogonal by Löwdin's method, and our own script averages over energy, so counts and shares are approximate.", "A shell's centre is the mean energy of the middle 80% of its filled states, over all its element's atoms, and its marks are the means around their 10% and 90% points. Its count includes its share of the bonds, so a formally empty shell has one too.", "What a shell has below the lowest energy that is counted, as in the 2s bands of N, O and F, is left out, so its count can be short.", "Energies are from the valence-band top, and states are counted down to −12 eV, or −17 for Sn 5s. A shell may have gaps between its marks, so its centre is a mean and needn't be a level. Weight in a distant band can pull a mark far out, and the centre too.", "The shares of the highest filled and the lowest empty state are means over any states that are degenerate with them. Those within 0.3 eV can differ, since a flatter band nearby can outweigh that state.", "The rest of the states lies in shells that aren't named, such as most elements' outer s, or in no orbital, as between the atoms.", "These states are calculated without spin–orbit coupling, which would split Sn 5p.", "The remaining notes are on the crystal's structure and ground state.", "The gap in r²SCAN is typically 20 to 30% too narrow, by our tests."], "values": {"filled_shells": {"Sn 5s": {"electrons_per_atom": 1.8, "centre_eV": -4.13, "lower_mark_eV": -7.4, "upper_mark_eV": -0.4}, "Sn 5p": {"electrons_per_atom": 1.0, "centre_eV": -3.61, "lower_mark_eV": -5.7, "upper_mark_eV": -0.7}, "O 2p": {"electrons_per_atom": 5.0, "centre_eV": -3.92, "lower_mark_eV": -7.0, "upper_mark_eV": -1.3}, "Cl 3p": {"electrons_per_atom": 5.5, "centre_eV": -2.46, "lower_mark_eV": -4.2, "upper_mark_eV": -0.9}, "F 2p": {"electrons_per_atom": 5.6, "centre_eV": -4.96, "lower_mark_eV": -6.8, "upper_mark_eV": -3.0}}, "shares_within_0.3_eV_of_the_valence_band_top_percent": {"Sn 5s": 41, "O 2p": 20, "Cl 3p": 18, "Sn 5p": 11, "F 2p": 9, "the rest": 2}, "shares_within_0.3_eV_of_the_conduction_band_bottom_percent": {"Sn 5p": 77, "Sn 5s": 3, "Cl 3p": 2, "O 2p": 1, "F 2p": 1, "the rest": 17}, "shares_of_the_highest_filled_state_percent": {"Sn 5s": 47, "O 2p": 22, "F 2p": 11, "Cl 3p": 10, "Sn 5p": 8, "the rest": 2}, "shares_of_the_lowest_empty_state_percent": {"Sn 5p": 79, "Sn 5s": 2, "Cl 3p": 1, "the rest": 18}}, "structure": {"cell": {"a": 5.621, "b": 12.229, "c": 5.664}, "sites": [["Sn", "8m", 0, 0.1023, 0.217], ["O", "4a", 0.25, 0, 0], ["Cl", "4g", 0, 0.25, 0.7882], ["F", "4b", 0.25, 0, 0.5]], "relaxed_in": "r²SCAN", "starting_structure": "a calculated one, made by putting other elements into a structure from the Materials Project or the Crystallography Open Database and relaxing it with the learned potential PET-OMat"}, "ground_state": {"method": "r²SCAN", "program": "our DFT code", "energy_above_hull_meV_per_atom": 39, "magnetic_order": "none"}, "run_times": {"this_property": ["Our DFT code, r²SCAN single point with density of states (10 atoms, 5×5×5 k-mesh, 1,210-point k-mesh for the density of states): 23 s on 16 vCPUs (Intel Xeon)."]}}